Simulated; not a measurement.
{"formula": "Sc3IrGa3", "space_group": "C2/m", "property": "Bader charges", "method": {"name": "r²SCAN, with Bader's analysis of the density", "program": "our DFT code", "known_error": "In our tests on over 100 crystals, our DFT code's and VASP's mean charges of an element differed by 0.01 e in the median, and by about 0.3 e at most, in perchlorates, where our DFT code's match a calculation with all the electrons."}, "notes": ["Sites are numbered by element in the order of the structure's list, and are given only where an element's atoms differ by 0.05 e or more.", "A Bader charge is not an oxidation state: in a salt it's usually smaller, and in an alloy it also counts how the atoms share the space.", "Our own script averages the atoms' charges, and gives any maximum of the density on a bond between two like atoms of a non-metal or metalloid to those atoms.", "Electrons between the atoms, as in an electride, count as an atom's unless the density has a maximum there.", "The values leave out spin–orbit coupling."], "structure": {"cell": {"a": 10.139, "b": 4.003, "c": 13.669, "beta": 108.01}, "sites": [["Sc", "4i", 0.0243, 0, 0.3784], ["Sc", "4i", 0.1073, 0, 0.9243], ["Sc", "4i", 0.2328, 0, 0.2356], ["Ir", "4i", 0.2619, 0, 0.6207], ["Ga", "4i", 0.3623, 0, 0.4659], ["Ga", "4i", 0.389, 0, 0.9257], ["Ga", "4i", 0.4833, 0, 0.7744]], "relaxed_in": "r²SCAN", "starting_structure": "a calculated one from the Alexandria database"}, "values": {"mean_charges_e": {"Sc": 1.57, "Ir": -1.93, "Ga": -0.92}, "charges_of_unlike_sites_e": {"Sc1": 1.6, "Sc2": 1.52, "Sc3": 1.57, "Ga1": -0.1, "Ga2": -1.44, "Ga3": -1.22}, "mean_basin_volumes_Å3": {"Sc": 12.1, "Ir": 26.6, "Ga": 23.0}}, "ground_state": {"method": "r²SCAN", "program": "our DFT code", "energy_above_hull_meV_per_atom": 42, "magnetic_order": "none"}, "run_times": {"this_property": ["Our DFT code, r²SCAN single point with Bader charges (14 atoms, 400 k-points): 43 s on 16 vCPUs (Intel Xeon)."]}}